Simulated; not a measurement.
{"formula": "Ag3Sn2Si3P6", "space_group": "I-43m", "property": "second-order optical susceptibility", "method": {"name": "r²SCAN perturbation theory to third order, for the electrons at low frequency with the ions held", "program": "The DFT code, with our own scripts for the figures over directions", "known_error": "The error of these figures isn't known, since our tests against measurement counted no such run."}, "notes": ["The response has local fields but no excitons, and keeps r²SCAN's own gap, which is about 0.4 eV on its k-mesh, though a mesh can miss the band edges.", "A direction in square brackets is a lattice vector's.", "The values leave out spin–orbit coupling."], "caution": "Some of these results are doubtful; see the notes after them.", "values": {"powder_d_pm_per_V": null, "largest_d_with_pump_and_harmonic_polarised_alike_pm_per_V": null}, "structure": {"cell": {"a": 10.407}, "sites": [["Ag", "12e", 0.1966, 0, 0], ["Sn", "8c", 0.2053, 0.2053, 0.2053], ["Si", "12d", 0.25, 0.5, 0], ["P", "24g", 0.1257, 0.1257, 0.6266]], "relaxed_in": "r²SCAN", "starting_structure": "a measured one from the Crystallography Open Database"}, "ground_state": {"method": "r²SCAN", "program": "dft", "energy_above_hull_meV_per_atom": 0, "magnetic_order": "none"}, "notes_on_the_results": {"notes": ["This run failed a check, so its figures are only in these notes, as calculated, and aren't given as values. In r²SCAN the least direct gap is only 0.40 eV, under our limit of 0.7 eV, below which a response of third order depends strongly on the gap, and may not be converged.", "d = χ⁽²⁾/2 in pm/V, with x, y and z along a, b and c: d₁₄ = −93.8, and symmetry gives the rest.", "Kurtz and Perry's root mean square over orientations, as for a powder, is 79.2 pm/V. With the pump and its harmonic polarised alike, d reaches 108 pm/V, along [111].", "The electrons' refractive index at low frequency is 4.531. Miller's ratio, the powder's d over the cube of the mean susceptibility of 19.5, is 0.011 pm/V. The run bounds its own numerical error at 1.53 pm/V in an entry of d.", "The remaining notes are on the crystal's structure and ground state.", "In r²SCAN, a gap as narrow as this crystal's is often half the real one, or less."]}, "run_times": {"this_property": ["r²SCAN DFPT Raman tensors and χ⁽²⁾ with their ground state (28 atoms, 3×3×3 k-mesh, 5×5×5 k-mesh for the density and further k-points of its own for the field's response): 40 min on 16 vCPUs (AMD EPYC)."]}}